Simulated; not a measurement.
{"formula": "CaSc2Au3", "space_group": "P4/mmm", "property": "electric field gradients and quadrupole couplings", "method": {"name": "r²SCAN", "program": "dft", "known_error": "These runs use's own PAW data, which differ from the ground state's."}, "notes": ["The gradients are for atoms at rest. Vzz is the tensor's principal value of largest size. A coupling is the size of eQVzz/h, for the isotope's tabulated quadrupole moment Q (Stone, IAEA, INDC(NDS)-0833, 2021). A site's number counts its element's sites in the structure's order.", "Spin–orbit coupling is left out, which can move the gradients at and beside Au. In our tests it moved some heavy elements' by next to nothing, and Bi's in Bi₂Se₃ by over half."], "caution": "Some of these results are doubtful; see the notes after them.", "structure": {"cell": {"a": 3.45, "c": 10.42}, "sites": [["Ca", "1a", 0, 0, 0], ["Sc", "2g", 0, 0, 0.3396], ["Au", "1d", 0.5, 0.5, 0.5], ["Au", "2h", 0.5, 0.5, 0.1986]], "relaxed_in": "r²SCAN", "starting_structure": "a calculated one from the Alexandria database"}, "values": {"sites": {"Ca": {"Vzz_1e21_V_per_m2": -1.83, "asymmetry": 0.0, "isotope": "43Ca", "quadrupole_coupling_size_MHz": 1.8, "highest_NQR_line_MHz": 0.386}, "Sc": {"Vzz_1e21_V_per_m2": 0.73, "asymmetry": 0.0, "isotope": "45Sc", "quadrupole_coupling_size_MHz": 3.88, "highest_NQR_line_MHz": 0.832}, "Au1": {"Vzz_1e21_V_per_m2": -9.45, "asymmetry": 0.0, "Vzz_axis": "along c (towards a neighbouring Au)", "isotope": "197Au", "quadrupole_coupling_size_MHz": 125, "highest_NQR_line_MHz": 62.5}, "Au2": {"Vzz_1e21_V_per_m2": -2.36, "asymmetry": 0.0, "Vzz_axis": "along c (towards a neighbouring Au)", "isotope": "197Au", "quadrupole_coupling_size_MHz": 31.2, "highest_NQR_line_MHz": 15.6}}}, "ground_state": {"method": "r²SCAN", "program": "dft", "energy_above_hull_meV_per_atom": 7, "magnetic_order": "none"}, "notes_on_the_results": {"notes": ["By Löwdin's projections in the DFT code, Au1's d orbitals hold 9.61 electrons, and dxy + dx²−y² − (dxz + dyz)/2 − dz² is +0.01, with z along the axis of Vzz; Au2's d orbitals hold 9.63 electrons, and dxy + dx²−y² − (dxz + dyz)/2 − dz² is −0.01, with z along the axis of Vzz. These counts move charge from anions to cations, so they compare only between sites with like neighbours, and to about 0.03 electron. A positive imbalance makes Vzz more positive, but uneven p orbitals, which aren't counted, often outweigh it.", "The gradient at Au1 and Au2 is less sure than the known error says. Those of linear gold(I) were 11 to 38% too small, and those of square-planar gold(III) up to 1.9 mm/s off, most of all where the measured one is near zero.", "At Ca and Sc, a coarser mesh of k-points may change the gradient by up to a quarter, or by 0.04 × 10²¹ V/m² where it is small."]}, "run_times": {"this_property": ["r²SCAN single point with electric field gradients (6 atoms, 3,240 k-points): 91 s on 4 vCPUs (Intel Xeon).", "r²SCAN single point with electric field gradients on a coarser k-mesh as a check (6 atoms, 1,452 k-points): 28 s on 4 vCPUs (Intel Xeon).", "r²SCAN single point (6 atoms, 726 k-points): 14 s on 4 vCPUs (AMD EPYC).", "Together these used 8.9 vCPU-minutes."]}}